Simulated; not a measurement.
{"material": "amorphous Ba₄₀Al₃₅Hf₂₅ oxide", "nominal_atomic_percent": {"Al": 14.43, "Ba": 16.49, "Hf": 10.31, "O": 58.76}, "how_its_cells_were_made": "The learned potential PET-MAD-S 1.6 cooled 6 melts of about 97 atoms (starting temperature 4300 to 4500 K) at 95 to 98 K/ps, with its pressure corrected to DFT's, to 45% of their starting temperature, and then to 300 K in a few ps. VASP, in r²SCAN+rVV10 without spin, then relaxed each glass's atoms and volume at 0 K. Springs kept the hot anions from pairing. So fast a quench leaves more disorder than a real glass has, and the composition may really crystallise or unmix.", "cell": "Number 1 of 6. One cell's values scatter about the glass's.", "atoms_in_the_cell": {"Al": 14, "Ba": 16, "Hf": 10, "O": 57}, "structure": {"method": "A learned potential's quench, last relaxed in r²SCAN+rVV10 by our DFT code.", "cubic_cell_side_angstrom": 11.59, "positions_angstrom": {"Al": [[1.95, 7.62, 9.12], [10.56, 4.1, 2.69], [6.06, 2.85, 7.91], [7.45, 4.62, 3.27], [8.79, 9.16, 3.97], [3.84, 10.79, 1.33], [7.1, 7.35, 9.63], [3.24, 5.65, 0.64], [8.18, 2.04, 2.33], [4.46, 8.11, 11.12], [8.78, 5.88, 5.13], [6.42, 10.98, 3.01], [8.83, 9.7, 9.54], [0.24, 5.6, 5.26]], "Ba": [[9.47, 10.98, 1.12], [9.89, 8.16, 6.81], [3.24, 4.85, 8.29], [6.31, 0.57, 10.8], [4.85, 8.73, 7.8], [0.99, 0.85, 2.46], [0.93, 2.44, 5.96], [0.95, 8.45, 2.62], [8.8, 7.16, 1.34], [4.9, 2.6, 4.57], [6.32, 4.54, 11.38], [2.09, 2.59, 10.83], [9.6, 4.85, 8.59], [8.32, 0.69, 5.99], [5.41, 7.22, 3.35], [0.89, 10.54, 7.18]], "Hf": [[2.72, 6.84, 5.56], [6.35, 5.51, 6.86], [2.12, 10.8, 10.63], [10.41, 0.73, 9.37], [2.18, 4.28, 2.81], [3.4, 10.66, 4.7], [4.05, 0.91, 8.01], [10.1, 2.91, 0.04], [11.31, 8.7, 10.65], [0.42, 5.56, 0.03]], "O": [[0.45, 6.89, 9.77], [4.51, 6.81, 0.71], [6.05, 8.48, 10.52], [0.27, 4.52, 3.83], [3.18, 5.69, 3.92], [5.53, 11.15, 1.49], [3.55, 9.51, 0.14], [8.86, 7.45, 4.34], [2.81, 0.45, 0.55], [7.44, 3.85, 7.77], [9.0, 10.05, 5.47], [3.34, 8.69, 4.89], [4.7, 6.61, 6.21], [3.86, 11.34, 9.58], [10.59, 0.96, 7.42], [9.33, 9.01, 11.08], [6.87, 5.57, 1.99], [9.94, 2.42, 2.45], [10.99, 1.18, 11.51], [10.11, 9.42, 2.83], [2.36, 5.15, 10.79], [8.08, 2.33, 0.58], [9.48, 2.45, 9.75], [7.03, 2.96, 3.22], [6.96, 5.27, 4.82], [2.26, 7.56, 7.43], [3.62, 11.0, 6.76], [1.77, 6.07, 1.55], [1.62, 11.54, 4.92], [8.09, 6.18, 10.48], [1.48, 9.25, 9.49], [7.9, 8.6, 8.61], [5.94, 1.23, 7.2], [5.05, 3.85, 6.84], [8.56, 11.41, 9.77], [11.39, 4.03, 10.44], [7.18, 9.39, 3.18], [5.98, 6.34, 8.66], [10.22, 4.84, 1.08], [2.63, 2.19, 7.78], [11.24, 7.37, 0.56], [0.53, 10.07, 0.24], [8.12, 6.4, 6.77], [0.74, 3.5, 1.45], [3.68, 4.12, 1.41], [10.3, 5.42, 6.02], [3.54, 7.48, 9.77], [5.13, 2.5, 9.38], [10.5, 9.84, 8.94], [0.93, 0.38, 9.51], [7.86, 0.44, 2.94], [1.63, 5.05, 6.23], [2.92, 10.44, 2.74], [9.17, 4.82, 3.62], [5.24, 11.44, 4.26], [0.76, 7.24, 4.92], [2.49, 2.59, 3.78]]}}, "density": {"method": "The volume that VASP's r²SCAN+rVV10 gave after the learned potential's quench.", "known_error": "It was 4% from the measured density (root mean square) in 45 oxide glasses and dense films.", "g_per_cm3": 5.62}, "thermal_conductivity": {"method": "Calculated by the harmonic theory of Allen and Feldman, in r²SCAN+rVV10 without spin, by our plane-wave PAW DFT code. That relaxed the cell's atoms again at its volume, to 0.003 eV/Å, and found its force constants by perturbation theory, at 500 eV and Γ. They were interpolated to 4×4×4 wavevectors, with the long-ranged forces of the Born charges. A mode's diffusivity sums its couplings to the others by the heat flux, and we gave that sum's delta function a Gaussian's standard deviation of 1.1 meV, which is four spacings of the lower half of the modes. The modes have Bose–Einstein statistics, and the structure is frozen at every temperature. Anharmonicity, the long free paths of sound waves, any electrons' heat and a film's interfaces are left out.", "known_error": "It usually reads low, and it failed its check on films. For about 55 bulk oxide glasses at room temperature, it gave a median 0.8 of the measured value, and 0.65 to 1.1 for eight in ten. About a quarter of those were measured as diffusivities, which we multiplied by our own heat capacities. For 19 oxide and nitride films the median was 0.8 too, but that range was 0.5 to 1.6, and it predicted the changes between one laboratory's films no better than assuming none. In–Zn and In–Ga–Zn oxides read 0.45 to 0.75, and no oxide of Hf or Zr could be checked. Other temperatures are nearly unchecked, and the cold values can be much lower still, as Si₃N₄'s was at 100 K.", "at_300_k_w_per_m_k": 0.568, "along_x_y_and_z_at_300_k_w_per_m_k": [0.55, 0.605, 0.547], "by_temperature_w_per_m_k": {"100 K": 0.323, "150 K": 0.419, "200 K": 0.487, "250 K": 0.534, "300 K": 0.568, "400 K": 0.609, "500 K": 0.632, "600 K": 0.647}}, "dielectric_response": {"method": "Perturbation theory in r²SCAN+rVV10 by our DFT code, on a shifted 2×2×2 mesh, with the ions' part from the harmonic modes at Γ. One soft mode can dominate that part in a cell.", "known_error": "These weren't themselves checked against measurements. In 356 oxide cells both constants were a median 2% above those of a method in VASP, whose static constant erred by about 25% against measured oxides. That one was 1.6 to 1.8 times too high for five of nine films with much La or Zr, and only 0.4 to 0.6 of the four highest measured constants, those of Nb₂O₅, SrTa₂O₆, LaLuO₃ and a bismuth borate.", "electronic_dielectric_constant": 3.3, "static_dielectric_constant": 13.8, "mean_born_charges_e": {"Al": 2.53, "Ba": 2.68, "Hf": 4.38, "O": -2.14}}, "run_times": ["r²SCAN+rVV10 relaxation, perturbation theory with a field and Allen–Feldman sums in our DFT code (97 atoms): 676 s on 16 vCPUs (AMD EPYC)."]}